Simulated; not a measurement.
{"formula": "C8H6Br3NO", "space_group": "Pca2_1", "property": "electric field gradients and quadrupole couplings", "method": {"name": "r²SCAN+rVV10", "program": "dft", "known_error": "In our tests on 74 crystals, 83 quadrupole couplings of various elements lay typically 10% from the measured ones, and within 25% four times in five, though small ones can be far off."}, "notes": ["The gradients are for atoms at rest. Vzz is the tensor's principal value of largest size. A coupling is the size of eQVzz/h, for the isotope's tabulated quadrupole moment Q (Stone, IAEA, INDC(NDS)-0833, 2021). A site's number counts its element's sites in the structure's order.", "Our tests had no ²H, and no ¹⁴N in a molecule. Where water or a CH₃, NH₃ or NH₄ group turns, a measured coupling is an average, and can be far smaller.", "The remaining notes are on the crystal's structure and ground state.", "In a crystal of molecules, the gap in r²SCAN+rVV10 was typically 35 to 45% narrower than by G₀W₀ in our tests."], "values": {"sites": {"C1": {"Vzz_1e21_V_per_m2": 3.08, "asymmetry": 0.08}, "C2": {"Vzz_1e21_V_per_m2": 2.56, "asymmetry": 0.24}, "C3": {"Vzz_1e21_V_per_m2": 2.7, "asymmetry": 0.22}, "C4": {"Vzz_1e21_V_per_m2": 2.98, "asymmetry": 0.13}, "C5": {"Vzz_1e21_V_per_m2": 2.71, "asymmetry": 0.32}, "C6": {"Vzz_1e21_V_per_m2": -2.45, "asymmetry": 0.23}, "C7": {"Vzz_1e21_V_per_m2": 2.9, "asymmetry": 0.07}, "C8": {"Vzz_1e21_V_per_m2": -3.09, "asymmetry": 0.12}, "H1": {"Vzz_1e21_V_per_m2": 2.86, "asymmetry": 0.06, "isotope": "2H", "quadrupole_coupling_size_MHz": 0.197, "highest_NQR_line_MHz": 0.151}, "H2": {"Vzz_1e21_V_per_m2": 2.9, "asymmetry": 0.08, "isotope": "2H", "quadrupole_coupling_size_MHz": 0.2, "highest_NQR_line_MHz": 0.154}, "H3": {"Vzz_1e21_V_per_m2": 2.9, "asymmetry": 0.07, "isotope": "2H", "quadrupole_coupling_size_MHz": 0.201, "highest_NQR_line_MHz": 0.154}, "H4": {"Vzz_1e21_V_per_m2": 2.88, "asymmetry": 0.05, "isotope": "2H", "quadrupole_coupling_size_MHz": 0.199, "highest_NQR_line_MHz": 0.152}, "H5": {"Vzz_1e21_V_per_m2": 3.12, "asymmetry": 0.21, "isotope": "2H", "quadrupole_coupling_size_MHz": 0.215, "highest_NQR_line_MHz": 0.173}, "H6": {"Vzz_1e21_V_per_m2": 2.89, "asymmetry": 0.06, "isotope": "2H", "quadrupole_coupling_size_MHz": 0.2, "highest_NQR_line_MHz": 0.153}, "O": {"Vzz_1e21_V_per_m2": -14.3, "asymmetry": 0.3, "isotope": "17O", "quadrupole_coupling_size_MHz": 8.86, "highest_NQR_line_MHz": 2.61}, "N": {"Vzz_1e21_V_per_m2": -6.99, "asymmetry": 0.41, "isotope": "14N", "quadrupole_coupling_size_MHz": 3.46, "highest_NQR_line_MHz": 2.94}, "Br1": {"Vzz_1e21_V_per_m2": 87.1, "asymmetry": 0.04, "Vzz_axis": "towards a neighbouring C", "isotope": "79Br", "quadrupole_coupling_size_MHz": 650, "highest_NQR_line_MHz": 325}, "Br2": {"Vzz_1e21_V_per_m2": 83.7, "asymmetry": 0.04, "Vzz_axis": "towards a neighbouring C", "isotope": "79Br", "quadrupole_coupling_size_MHz": 625, "highest_NQR_line_MHz": 313}, "Br3": {"Vzz_1e21_V_per_m2": 84.2, "asymmetry": 0.03, "Vzz_axis": "towards a neighbouring C", "isotope": "79Br", "quadrupole_coupling_size_MHz": 629, "highest_NQR_line_MHz": 314}}}, "structure": {"cell": {"a": 10.094, "b": 9.069, "c": 11.522}, "sites": [["C", "4a", 0.1318, 0.0954, 0], ["C", "4a", 0.1468, 0.2764, 0.4897], ["C", "4a", 0.1407, 0.2159, 0.074], ["C", "4a", 0.1571, 0.1563, 0.4157], ["C", "4a", 0.165, 0.5209, 0.17], ["C", "4a", 0.2041, 0.6567, 0.2443], ["C", "4a", 0.2317, 0.0656, 0.92], ["C", "4a", 0.2486, 0.3071, 0.5678], ["H", "4a", 0.0463, 0.0234, 0.0058], ["H", "4a", 0.0614, 0.3486, 0.4879], ["H", "4a", 0.0626, 0.239, 0.1354], ["H", "4a", 0.0784, 0.1338, 0.354], ["H", "4a", 0.1398, 0.4603, 0.6612], ["H", "4a", 0.2232, 0.9723, 0.8617], ["O", "4a", 0.0501, 0.5061, 0.1384], ["N", "4a", 0.2346, 0.4311, 0.641], ["Br", "4a", 0.0506, 0.7326, 0.3258], ["Br", "4a", 0.1586, 0.6109, 0.8574], ["Br", "4a", 0.2327, 0.8066, 0.6349]], "relaxed_in": "r²SCAN+rVV10", "starting_structure": "a measured one from the Crystallography Open Database"}, "ground_state": {"method": "r²SCAN+rVV10", "program": "dft", "energy_above_hull_meV_per_atom": 301, "magnetic_order": "none"}, "notes_on_the_results": {"notes": ["By Löwdin's projections, Br1's p orbital along the axis of Vzz holds 1.12 electrons, and the two across it 1.95 each on average; Br2's p orbital along the axis of Vzz holds 1.15 electrons, and the two across it 1.94 each on average; Br3's p orbital along the axis of Vzz holds 1.14 electrons, and the two across it 1.94 each on average. These counts move charge from anions to cations, so they compare only between sites with like neighbours, and to about 0.03 electron. In our tests such counts followed large changes of a gradient, but not always those of about 10%."]}, "run_times": {"this_property": ["r²SCAN+rVV10 single point with electric field gradients (76 atoms, 54 k-points): 32 s on 16 vCPUs (AMD EPYC).", "r²SCAN+rVV10 single point (76 atoms, 54 k-points): 1.9 min on 16 vCPUs (Intel Xeon).", "Together these used 38 vCPU-minutes."]}}